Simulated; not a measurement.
{"property": "core-level binding energies and their shifts (XPS)", "surface": "bare β-Si₃N₄(10-10)", "species": "SiMe3(NMe2) ((dimethylamino)trimethylsilane), adsorbed whole. Its N is bonded to 1 Si of the surface. Within the slab 3 Si–N bonds opened and 3 Si–N bonds formed.", "structure_from": "r²SCAN+rVV10 in our DFT code relaxed it, after a search with a learned potential. It's the lowest structure found in which the adsorbate stays whole, and its reactions, which may lead lower, weren't searched for. In that functional it lies at -3.07 eV from the clean slab and the free adsorbate.", "slab": "The slab was cut from the bulk crystal, with six planes of Si. Its lowest layers are held at the bulk's places, and their cut bonds are capped with H. Its top was annealed with the learned potential PET-MAD-S 1.6, and r²SCAN+rVV10 then chose among several forms. Here its cell has 37 Si, 49 N, 27 H and 5 C in all, on 1.32 nm², which makes 0.76 of the added species per nm². This is the cleaved face, on which half of the threefold Si atoms have sunk towards a fourth N. It has states in the gap.", "definition": "A binding energy is the energy that takes one electron out of that atom's core shell, with the other electrons relaxed and the nuclei held, as in the main line of an X-ray photoelectron spectrum (XPS). It counts from the clean face's vacuum level, with the substrate's own lines held where they are on the clean face, as spectra are aligned in practice. A measured spectrum counts from the sample's Fermi level, and so lies several eV lower, so it's the distances between the lines here, the substrate's included, that compare with one. A shift is this line less the other, so that a positive one is a higher binding energy. Its initial-state part is the change in the depth of the shell's Kohn–Sham level without a hole, and its final-state part is the rest, which is negative where the hole is better screened. Satellites, multiplets and vibrations are left out.", "method": "Plane-wave PAW DFT in VASP 6.6.1, in r²SCAN, HSE06 and PBEsol, all on that one structure, with a cutoff of 450 eV, real-space projectors, Gaussian smearing of 0.05 eV, the Γ point, and the Coulomb kernel cut off across the vacuum. The PAW files are Si_GW, N_GW, H and C. Each energy is the difference of two self-consistent total energies, with and without the hole (ΔSCF). The hole is spherical and has no spin, and the rest of the core is frozen. The runs have no spin. The electron leaves the slab. Our own classical correction turns the thin slab, with a hole in every cell, into a thick solid with one hole. It treats the hole as a charge in a layered dielectric (after Komsa and Pasquarello, Phys. Rev. Lett. 110, 095505, 2013), whose permittivity is the slab's own answer to a field in r²SCAN. With a hole the bands' fillings are held, with few or no empty bands, so VASP's warnings of too few bands and of their order are expected. The energy is minimised until a step gains under 3 meV, or for at most 16 steps (twice, if those still gain over 30), in PBEsol from the ground state's orbitals, and then in each other functional from the last one's. That aims at the state which grows out of the ground state, though where the hole pulls an empty level down, electrons can drift into it. Charges are Bader's, from critic2, and count the hole's own. They're only a rough guide to a shift, since a hole makes its atom's basin swell, and the border between two atoms of one element moves easily. So a species' gain of Bader electrons overstates what the hole draws from the slab, most of all where its atom is bonded to the surface. A bond here is a distance within about 0.4 Å of the sum of two covalent radii.", "scale": "The calculation gives only differences, so each functional is made to match one measured line of each element, which no shift depends on: Si 2p3/2 at 107.1 eV in SiH4 gas (our estimate from the 107.3 eV that Ozaki et al., 2016 give for Si 2p, which we take for the doublet's centre); N 1s at 405.52 eV in NH3 gas (as given by Jana and Herbert, 2023); C 1s at 290.84 eV in CH4 gas (as given by Wang and Chong, 2025).", "known_errors": "Our lab check was on OH, water and small molecules on oxides, half of them on TiO₂. r²SCAN missed 14 measured shifts between two lines of one element in one sample by 0.30 eV on average, or 11% of their mean size (HSE06 by 0.31 eV and PBEsol by 0.29 eV), and by 1.1 at most, and had the right sign in 14 of the 14 of 0.2 eV or more. It missed 4 distances between lines of unlike elements by 0.34 eV on average, or 0.16% (HSE06 by 0.26 eV and PBEsol by 0.53 eV), and by 0.5 at most. That met our own marks. It had no case like this one, with such a species on this sort of substrate, so these values' errors may be larger. On the molecules by which we chose the PAW files, r²SCAN's shifts differed on average from those of all-electron PySCF, whose whole core relaxes, by 0.18 eV for Si (7%; 6 molecules; 0.11 eV in the final-state part alone), 0.04 eV for N (1%; 8 molecules; 0.02 eV in the final-state part alone) and 0.05 eV for C (1%; 10 molecules; 0.03 eV in the final-state part alone). In tests on a few insulators and semiconductors, a line moved by 0.03 eV on average and 0.16 at most with the holes twice as far apart, at the same coverage (21 holes, in PBEsol); by 0.03 eV on average and 0.10 at most with a thicker slab (9 holes, in PBEsol); by 0.01 eV on average and 0.08 at most with a finer k-mesh (15 holes, in PBEsol); by 0.03 eV on average and 0.13 at most with a cutoff of 600 eV and exact projectors (9 holes, in r²SCAN). Between our thin slabs of one compound, the distance of the substrate's own lines from each other varies by up to about 0.4 eV (0.7 in SrTiO₃). No shift of a surface species from a free molecule was checked against measurements, and such a one also has the error of the face's vacuum level. The lines are for this coverage, and include the field of the species in the other cells. In three PBEsol tests outside metals, a quarter of the coverage moved a line by 0.14 to 0.37 eV, or 14 to 27% of the species' change to the vacuum level. A line also depends on its structure: bonds 0.02 Å shorter moved one molecule's Hf 4f by 0.22 eV.", "not_calculated": "The lines of 1 further sort of atom in or beside the species.", "substrate": {"about": "Its own lines are of a hole on one atom near the clean slab's middle, which is only 2 Å under its outermost atoms, moved by their initial-state shifts to the mean of that element's atoms there.", "binding_energy_eV": {"Si 2p3/2": {"r²SCAN": 107.39, "HSE06": 107.44, "PBEsol": 107.27}, "N 1s": {"r²SCAN": 403.51, "HSE06": 403.59, "PBEsol": 403.66}}, "standard_deviation_of_those_atoms'_levels_in_r²SCAN_eV": {"Si": 0.34, "N": 0.62}, "electronic_permittivity_in_the_slab's_middle_in_r²SCAN": 4.0, "change_of_the_vacuum_level_from_the_clean_face's_in_r²SCAN_eV": -1.53}, "lines": [{"line": "Si 2p3/2", "atom": "Si1", "which_is": "Si in SiMe3(NMe2), bonded to 3 C and N", "atoms_like_it_with_itself": 1, "bond_lengths_ang": {"C": [1.84, 1.85, 1.87], "N": [1.9]}, "height_over_the_clean_face's_outermost_heavy_atom_ang": 3.3, "binding_energy_eV": {"r²SCAN": 107.2, "HSE06": 107.25, "PBEsol": 107.15}, "shifts": [{"from": "the substrate's own line", "eV": {"r²SCAN": -0.19, "HSE06": -0.19, "PBEsol": -0.12}, "initial-state_part_in_r²SCAN_eV": -0.57, "final-state_part_in_r²SCAN_eV": 0.38}, {"from": "free SiMe3(NMe2)'s Si bonded to N and 3 C", "eV": {"r²SCAN": 1.34, "HSE06": 1.37, "PBEsol": 1.29}, "initial-state_part_in_r²SCAN_eV": 2.3, "final-state_part_in_r²SCAN_eV": -0.96}], "in_r²SCAN": {"bader_charge_without_and_with_the_hole_e": [2.81, 1.93], "species'_gain_of_bader_electrons_with_the_hole": 0.12, "correction_for_the_hole's_images_already_included_eV": 2.52}}, {"line": "N 1s", "atom": "N2", "which_is": "N in SiMe3(NMe2), bonded to 2 C and Si, and to Si of the surface", "atoms_like_it_with_itself": 1, "bond_lengths_ang": {"C": [1.5, 1.5], "Si": [1.9], "surface Si": [1.87]}, "height_over_the_clean_face's_outermost_heavy_atom_ang": 2.2, "binding_energy_eV": {"r²SCAN": 406.53, "HSE06": 406.62, "PBEsol": 406.6}, "shifts": [{"from": "the substrate's own line", "eV": {"r²SCAN": 3.01, "HSE06": 3.03, "PBEsol": 2.94}, "initial-state_part_in_r²SCAN_eV": 2.67, "final-state_part_in_r²SCAN_eV": 0.34}, {"from": "free SiMe3(NMe2)'s N bonded to 2 C and Si", "eV": {"r²SCAN": 2.79, "HSE06": 2.85, "PBEsol": 2.71}, "initial-state_part_in_r²SCAN_eV": 4.17, "final-state_part_in_r²SCAN_eV": -1.38}], "in_r²SCAN": {"bader_charge_without_and_with_the_hole_e": [-1.61, -1.38], "species'_gain_of_bader_electrons_with_the_hole": 0.16, "correction_for_the_hole's_images_already_included_eV": 2.37}}, {"line": "C 1s", "atom": "C3", "which_is": "C in SiMe3(NMe2), bonded to 3 H and N", "atoms_like_it_with_itself": 2, "bond_lengths_ang": {"H": [1.09, 1.09, 1.09], "N": [1.5]}, "height_over_the_clean_face's_outermost_heavy_atom_ang": 2.5, "binding_energy_eV": {"r²SCAN": 292.25, "HSE06": 292.29, "PBEsol": 292.16}, "shifts": [{"from": "free SiMe3(NMe2)'s C bonded to 3 H and N", "eV": {"r²SCAN": 1.09, "HSE06": 1.12, "PBEsol": 1.01}, "initial-state_part_in_r²SCAN_eV": 2.31, "final-state_part_in_r²SCAN_eV": -1.22}], "in_r²SCAN": {"bader_charge_without_and_with_the_hole_e": [0.23, -0.83], "species'_gain_of_bader_electrons_with_the_hole": 0.12, "correction_for_the_hole's_images_already_included_eV": 2.39}}, {"line": "C 1s", "atom": "C4", "which_is": "C in SiMe3(NMe2), bonded to 3 H and Si", "atoms_like_it_with_itself": 2, "bond_lengths_ang": {"H": [1.09, 1.1, 1.1], "Si": [1.84]}, "height_over_the_clean_face's_outermost_heavy_atom_ang": 3.0, "binding_energy_eV": {"r²SCAN": 289.93, "HSE06": 289.96, "PBEsol": 289.96}, "shifts": [{"from": "free SiMe3(NMe2)'s C bonded to 3 H and Si", "eV": {"r²SCAN": 0.27, "HSE06": 0.28, "PBEsol": 0.24}, "initial-state_part_in_r²SCAN_eV": 1.31, "final-state_part_in_r²SCAN_eV": -1.04}], "in_r²SCAN": {"bader_charge_without_and_with_the_hole_e": [-0.85, -1.45], "species'_gain_of_bader_electrons_with_the_hole": 0.1, "correction_for_the_hole's_images_already_included_eV": 2.49}}, {"line": "C 1s", "atom": "C5", "which_is": "C in SiMe3(NMe2), bonded to 3 H and Si", "atoms_like_it_with_itself": 1, "bond_lengths_ang": {"H": [1.09, 1.09, 1.09], "Si": [1.87]}, "height_over_the_clean_face's_outermost_heavy_atom_ang": 5.1, "binding_energy_eV": {"r²SCAN": 290.85, "HSE06": 290.89, "PBEsol": 290.86}, "shifts": [{"from": "free SiMe3(NMe2)'s C bonded to 3 H and Si", "eV": {"r²SCAN": 1.15, "HSE06": 1.17, "PBEsol": 1.1}, "initial-state_part_in_r²SCAN_eV": 1.98, "final-state_part_in_r²SCAN_eV": -0.83}], "in_r²SCAN": {"bader_charge_without_and_with_the_hole_e": [-0.74, -1.41], "species'_gain_of_bader_electrons_with_the_hole": 0.1, "correction_for_the_hole's_images_already_included_eV": 2.72}}, {"line": "Si 2p3/2", "atom": "Si6", "which_is": "surface Si bonded to 3 N, and to N of the species", "atoms_like_it_with_itself": 1, "bond_lengths_ang": {"N": [1.68, 1.7, 1.7], "species N": [1.87]}, "height_over_the_clean_face's_outermost_heavy_atom_ang": 0.4, "binding_energy_eV": {"r²SCAN": 107.88, "HSE06": 107.95, "PBEsol": 107.75}, "shifts": [{"from": "the substrate's own line", "eV": {"r²SCAN": 0.49, "HSE06": 0.52, "PBEsol": 0.48}, "initial-state_part_in_r²SCAN_eV": 0.43, "final-state_part_in_r²SCAN_eV": 0.06}], "in_r²SCAN": {"bader_charge_without_and_with_the_hole_e": [3.08, 3.04], "correction_for_the_hole's_images_already_included_eV": 2.11}}, {"line": "N 1s", "atom": "N7", "which_is": "surface N bonded to 4 Si", "atoms_like_it_with_itself": 3, "bond_lengths_ang": {"Si": [1.85, 1.85, 1.86, 2.08]}, "height_over_the_clean_face's_outermost_heavy_atom_ang": -1.9, "binding_energy_eV": {"r²SCAN": 404.09, "HSE06": 404.2, "PBEsol": 404.19}, "shifts": [{"from": "the substrate's own line", "eV": {"r²SCAN": 0.58, "HSE06": 0.62, "PBEsol": 0.53}, "initial-state_part_in_r²SCAN_eV": 1.04, "final-state_part_in_r²SCAN_eV": -0.46}], "in_r²SCAN": {"bader_charge_without_and_with_the_hole_e": [-2.29, -1.75], "range_of_the_like_atoms'_initial-state_shifts_from_this_one_eV": [0.0, 0.08], "correction_for_the_hole's_images_already_included_eV": 1.95}}, {"line": "N 1s", "atom": "N8", "which_is": "surface N bonded to 3 Si", "atoms_like_it_with_itself": 1, "bond_lengths_ang": {"Si": [1.73, 1.75, 1.75]}, "height_over_the_clean_face's_outermost_heavy_atom_ang": -2.0, "binding_energy_eV": {"r²SCAN": 402.97, "HSE06": 403.02, "PBEsol": 403.11}, "shifts": [{"from": "the substrate's own line", "eV": {"r²SCAN": -0.54, "HSE06": -0.57, "PBEsol": -0.55}, "initial-state_part_in_r²SCAN_eV": -0.44, "final-state_part_in_r²SCAN_eV": -0.1}], "in_r²SCAN": {"bader_charge_without_and_with_the_hole_e": [-2.32, -1.74], "correction_for_the_hole's_images_already_included_eV": 1.94}}, {"line": "N 1s", "atom": "N9", "which_is": "surface N bonded to 3 Si", "atoms_like_it_with_itself": 2, "bond_lengths_ang": {"Si": [1.75, 1.77, 1.77]}, "height_over_the_clean_face's_outermost_heavy_atom_ang": -2.0, "binding_energy_eV": {"r²SCAN": 403.23, "HSE06": 403.3, "PBEsol": 403.36}, "shifts": [{"from": "the substrate's own line", "eV": {"r²SCAN": -0.28, "HSE06": -0.29, "PBEsol": -0.3}, "initial-state_part_in_r²SCAN_eV": -0.08, "final-state_part_in_r²SCAN_eV": -0.2}], "in_r²SCAN": {"bader_charge_without_and_with_the_hole_e": [-2.32, -1.75], "correction_for_the_hole's_images_already_included_eV": 1.93}}, {"line": "Si 2p3/2", "atom": "Si10", "which_is": "surface Si bonded to 4 N", "atoms_like_it_with_itself": 3, "bond_lengths_ang": {"N": [1.68, 1.68, 1.71, 2.08]}, "height_over_the_clean_face's_outermost_heavy_atom_ang": -0.6, "binding_energy_eV": {"r²SCAN": 108.18, "HSE06": 108.32, "PBEsol": 108.03}, "shifts": [{"from": "the substrate's own line", "eV": {"r²SCAN": 0.79, "HSE06": 0.88, "PBEsol": 0.76}, "initial-state_part_in_r²SCAN_eV": 0.91, "final-state_part_in_r²SCAN_eV": -0.12}], "in_r²SCAN": {"bader_charge_without_and_with_the_hole_e": [2.98, 2.78], "range_of_the_like_atoms'_initial-state_shifts_from_this_one_eV": [0.0, 0.23], "correction_for_the_hole's_images_already_included_eV": 2.01}}], "agreement_of_the_functionals": {"shifts_whose_sign_they_agree_on": 12, "shifts_whose_sign_they_disagree_on": 0, "their_mean_span": "0.07 eV, or 7% of the shifts' mean size"}, "clean_face's_top_atoms'_binding_energies_in_r²SCAN_eV": ["N bonded to 2 Si, 0.0 Å deep: 400.91", "Si bonded to 3 N, 0.1 Å deep: 108.28", "N bonded to 3 Si, 0.4 Å deep: 403.96", "Si bonded to 4 N, 0.7 Å deep: 106.92", "Si bonded to 4 N, 0.6 Å deep: 108.38", "N bonded to 4 Si, 1.9 Å deep: 404.13"], "structure": {"about": "In Å, with z along the outward normal. The atoms with lines are numbered, and the rest of the species and the slab's nearest atoms follow.", "cell_ang": [[11.558, 0.0, 0.0], [-1.572, 11.451, 0.0], [0.0, 0.0, 23.0]], "atoms": ["Si1 0.00 0.00 0.00", "N2 -1.07 -1.13 -1.09", "C3 -0.75 -2.57 -0.76", "C4 -0.49 1.75 -0.32", "C5 -0.42 -0.47 1.76", "Si6 -0.88 -0.91 -2.94", "N7 2.52 -1.43 -5.20", "N8 0.55 0.71 -5.33", "N9 -2.28 -6.95 -5.31", "Si10 1.45 -2.62 -3.87", "H -0.16 2.13 -1.29", "H -1.56 1.94 -0.22", "H 0.01 2.36 0.45", "H -1.46 -0.31 2.04", "H 0.18 0.18 2.40", "H -0.15 -1.50 2.02", "C 1.78 -0.35 -0.34", "H 2.04 -1.41 -0.30", "H 2.35 0.14 0.46", "H 2.13 0.07 -1.29", "C -2.52 -0.92 -0.74", "H 0.28 -2.79 -1.04", "H -1.43 -3.23 -1.30", "H -0.88 -2.73 0.31", "H -2.81 0.09 -0.99", "H -2.66 -1.09 0.32", "H -3.13 -1.64 -1.29", "N -1.88 -2.04 -3.66", "N 0.35 -3.89 -3.82", "N 0.76 -1.18 -3.31", "N -1.37 0.68 -3.31", "N 2.98 -3.12 -3.31", "Si 0.36 0.53 -7.04", "Si -2.44 -7.10 -7.04", "Si 1.71 -0.03 -4.27", "Si -0.36 1.77 -4.27", "Si -3.14 -5.80 -4.27", "Si -1.04 -7.66 -4.27", "Si 2.55 -1.38 -7.04", "Si 4.02 -1.99 -4.27", "N 0.45 2.80 -3.31", "N 2.62 0.91 -3.31", "N -2.34 -4.81 -3.29", "N 1.41 1.73 -7.72", "N -4.54 -2.88 -3.30", "N -4.18 -6.94 -3.31", "N -2.02 -8.83 -3.31", "Si -1.41 -3.69 -4.03", "N -1.39 -5.90 -7.72", "Si -3.57 -1.80 -4.04", "Si -3.63 -8.50 -3.40"]}, "run_times": ["the ground state of a slab in VASP, in PBEsol and then r²SCAN and then HSE06, with its answer to a field (118 atoms): 748 s on 16 vCPUs (AMD EPYC).", "a core hole of a slab in VASP, in PBEsol and then r²SCAN and then HSE06, 10 runs (118 atoms): 308 to 777 s each on 16 vCPUs (AMD EPYC, Intel Xeon)."]}